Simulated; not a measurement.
{"formula": "Sr3Ni2O5", "space_group": "Immm", "property": "relaxed structure and formation energy", "method": {"name": "r²SCAN+U (U = 2.4 eV on Ni)", "program": "dft", "known_error": "On oxides and halides with a U in our tests, it missed measured formation enthalpies by 0.03 eV per atom and volumes by 1% on average. Its competing phases and elements may have used one too. Put on one zero, their energies agreed within 0.13 meV per atom in nine of ten, but about one magnetic run in fifty ended in another state."}, "notes": ["A learned potential took the relaxation's first steps, and DFT finished it. No distortion of lower symmetry was looked for, except any that an order of spins or orbitals brings, so the crystal may be unstable against one.", "The hull is built from a list of measured and predicted phases of these elements, in the same method. Most of those were relaxed by a learned potential and then loosely by DFT, which in a few left the potential's cell as it was.", "The energies of the metals with a U, and of O₂, F₂ and Cl₂, each have a shift that is fitted to measured formation enthalpies.", "A label such as Sr1 counts that element's sites, in the structure's order.", "The formation energy is relative to fcc Sr (ferromagnetic in r²SCAN, unlike the real metal; the moments lower that metal by about 8 meV per Sr atom), Ni's fitted energy and O₂'s fitted energy.", "In a compound of low-spin Fe, Co or Ni without moments, the gap in r²SCAN+U can be too wide as well as too narrow."], "values": {"formation_energy_eV_per_atom": -2.227, "energy_above_hull_meV_per_atom": 96, "band_gap_eV": 0.87, "gap_is_direct": false, "least_direct_gap_eV": 0.9, "density_g_per_cm3": 5.64, "volume_Å3_per_atom": 13.56, "magnetic_order": "none", "dimensions_of_bonding": 3, "is_polar": false, "nearest_neighbours_Å": {"Ni–O": 1.89, "Sr–O": 2.52}, "neighbours": {"Sr1": "8 O (4 at 2.60 and 4 at 2.61 Å) [distorted SrO₈ cube]", "Sr2": "7 O (1 at 2.52, 2 at 2.53 and 4 at 2.60 Å)", "Ni": "4 O (1 at 1.89, 2 at 1.90 and 1 at 1.92 Å) [NiO₄ square]", "O1": "2 Ni at 1.92 Å (180° apart) and 4 Sr at 2.60 Å", "O2": "1 Ni at 1.89 Å and 5 Sr (1 at 2.52 and 4 at 2.60 Å)", "O3": "2 Ni at 1.90 Å (179° apart) and 4 Sr (2 at 2.53 and 2 at 2.61 Å)"}, "shortest_distances_of_other_pairs_Å": {"Sr–Ni": 3.16, "Sr–Sr": 3.55, "Ni–Ni": 3.55}, "lowest_mixture_of_other_formulas": [{"formula": "SrO", "space_group": "Fm-3m", "share_of_atoms": 0.6, "formation_energy_eV_per_atom": -3.05, "structure_is_from": "the Materials Project"}, {"formula": "NiO", "space_group": "Fm-3m", "share_of_atoms": 0.4, "formation_energy_eV_per_atom": -1.234, "structure_is_from": "the Materials Project"}], "energy_above_that_mixture_meV_per_atom": 96}, "structure": {"cell": {"a": 3.545, "b": 3.801, "c": 20.118}, "sites": [["Sr", "2a", 0, 0, 0], ["Sr", "4i", 0, 0, 0.1849], ["Ni", "4i", 0, 0, 0.4043], ["O", "2c", 0.5, 0.5, 0], ["O", "4i", 0, 0, 0.3104], ["O", "4j", 0.5, 0, 0.0951]], "relaxed_in": "r²SCAN+U (U = 2.4 eV on Ni)", "before_relaxation": {"source": "a calculated one from the Open Quantum Materials Database", "space_group": "Immm", "cell": {"a": 3.458, "b": 3.886, "c": 21.022}, "sites": [["Sr", "2a", 0, 0, 0], ["Sr", "4i", 0, 0, 0.1886], ["Ni", "4i", 0, 0, 0.4034], ["O", "2c", 0.5, 0.5, 0], ["O", "4i", 0, 0, 0.3073], ["O", "4j", 0.5, 0, 0.0961]]}}, "notes_on_the_results": {"notes": ["Through its 8 O, Sr1 shares faces with 2 Sr, edges with 4 Sr and 8 Ni, and corners with 8 Sr. Through its 7 O, Sr2 shares faces with 2 Sr, edges with 7 Sr and 4 Ni, and corners with 6 Sr and 1 Ni. Through its 4 O, Ni shares edges with 8 Sr, and corners with 1 Sr and 3 Ni (Ni–O–Ni 179 to 180°).", "Another structure of this formula, one built by analogy with a form of Sr₃Fe₂O₅, in space group Cmmm, lies 70 meV per atom above the crystal.", "The relaxed crystal is itself among the listed phases, one built by analogy with a form of Sr₃Fe₂O₅.", "This is the lowest state found from eight collinear starts. With the two compared states relaxed and with the full k-points, this state lies 154 meV per Ni below parallel spins. Of the final runs with clear moments, the lowest is antiferromagnetic, with moments of up to 1.6 μB, and lies 37 meV per Ni above the ground state.", "Occupations of the d shells' natural orbitals, out of 1 for each spin, with U = 2.4 eV on Ni: Ni, 1.00, 0.99 × 2, 0.92, 0.36 in both spins.", "The band gap is indirect, from the zone-boundary point k = (0, 0.5, 0.5) to Γ. The least direct gap lies at Γ. Here k is in the reciprocal axes of the conventional cell."]}, "run_times": {"relaxation_and_ground_state": ["The learned potential PET-OMat, first guess at the structure, which DFT may not use (10 atoms): 10 s on 4 vCPUs (Intel Xeon).", "r²SCAN+U single point, 12 runs: from 5 s (10 atoms, 96 k-points, light settings) to 4.0 min (20 atoms, 162 k-points, spin-polarised) on 4 vCPUs, summing to 7.6 min.", "r²SCAN+U single point, 5 runs: from 7 s (10 atoms, 384 k-points) to 16 s (20 atoms, 120 k-points, spin-polarised, light settings) on 16 vCPUs (AMD EPYC), summing to 60 s.", "r²SCAN+U single point (20 atoms, 120 k-points, spin-polarised, light settings): 3 s on one H100 GPU.", "r²SCAN+U relaxation, 3 runs (10 atoms): from 17 s (144 k-points, 6 steps) to 48 s (288 k-points, spin-polarised, 2 steps) on 4 vCPUs (Intel Xeon), summing to 1.8 min.", "r²SCAN+U relaxation, 3 runs (spin-polarised): from 6 s (10 atoms, 144 k-points, 2 steps) to 17 s (20 atoms, 36 k-points, 6 steps) on 16 vCPUs, summing to 32 s.", "r²SCAN+U single point with band energies, 2 runs (10 atoms, 288 k-points): 15 s (bands at 171 k-points) and 17 s (bands at 19 k-points) on 4 vCPUs.", "Together these used 65 vCPU-minutes and 3 s of an H100."]}}